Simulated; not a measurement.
{"formula": "(NH4)2NaInF6", "space_group": "Fm-3m", "property": "relaxed structure and formation energy", "method": {"name": "r²SCAN", "program": "dft", "known_error": "On oxides and halides in our tests, it missed measured formation enthalpies by 0.07 eV per atom and volumes by 1% on average. Its competing phases and elements may have used any of our builds. Put on one zero, their energies agreed within 0.13 meV per atom in nine of ten, but about one magnetic run in fifty ended in another state."}, "notes": ["The hull is built from a list of measured and predicted phases of these elements, in the same method. Most of those were relaxed by a learned potential and then loosely by DFT, which in a few left the potential's cell as it was.", "The formation energy leaves out zero-point energy, which matters with so much hydrogen, and in our tests those of compounds rich in N–H bonds lay 0.06 to 0.19 eV per atom below their measured enthalpies.", "Our list of phases has no other structure of this formula, so none was compared.", "The gap in r²SCAN is typically 20 to 30% too narrow, by our tests."], "caution": "Some of these results are doubtful; see the notes after them.", "values": {"formation_energy_eV_per_atom": -1.597, "energy_above_hull_meV_per_atom": 7, "cohesive_energy_eV_per_atom": 3.65, "band_gap_eV": 6.18, "gap_is_direct": true, "least_direct_gap_eV": 6.18, "density_g_per_cm3": 3.04, "volume_Å3_per_atom": 8.75, "magnetic_order": "none", "dimensions_of_bonding": 3, "is_polar": false, "nearest_neighbours_Å": {"N–H": 1.02, "In–F": 2.08, "Na–F": 2.2}, "neighbours": {"Na": "6 F at 2.20 Å [NaF₆ octahedron]", "In": "6 F at 2.08 Å [InF₆ octahedron]", "N": "4 H at 1.02 Å", "H": "1 N at 1.02 Å, facing 3 F at 2.29 Å (N–H···F 128°)", "F": "1 In at 2.08 Å and 1 Na at 2.20 Å"}, "lowest_mixture_of_other_formulas": [{"formula": "(NH4)3InF6", "space_group": "P2_1/c", "share_of_atoms": 0.815, "formation_energy_eV_per_atom": -1.299}, {"formula": "Na3InF6", "space_group": "P2_1/c", "share_of_atoms": 0.185, "formation_energy_eV_per_atom": -2.945, "structure_is_from": "the Materials Project"}], "energy_above_that_mixture_meV_per_atom": 7}, "structure": {"cell": {"a": 8.571}, "sites": [["Na", "4a", 0, 0, 0], ["In", "4b", 0.5, 0.5, 0.5], ["N", "8c", 0.25, 0.25, 0.25], ["H", "32f", 0.1812, 0.1812, 0.1812], ["F", "24e", 0.2569, 0, 0]], "relaxed_in": "r²SCAN", "before_relaxation": {"source": "a calculated one from the Materials Project", "space_group": "Fm-3m", "cell": {"a": 8.767}, "sites": [["Na", "4a", 0, 0, 0], ["In", "4b", 0.5, 0.5, 0.5], ["N", "8c", 0.25, 0.25, 0.25], ["H", "32f", 0.1822, 0.1822, 0.1822], ["F", "24e", 0.2583, 0, 0]]}}, "notes_on_the_results": {"notes": ["A learned potential took the relaxation's first steps, and DFT finished it. Its relaxation looked for no distortion of lower symmetry, except any that an order of spins or orbitals brings. A separate calculation of its harmonic phonons, in the same method, gave an imaginary mode. That may mean that the crystal would distort at 0 K. These values are for the structure as given.", "Through its 6 F, Na shares corners with 6 In. Through its 6 F, In shares corners with 6 Na. That count leaves out N.", "The formation energy is relative to bcc Na, tetragonal In, N₂ molecules, H₂ molecules and F₂ molecules.", "The relaxed crystal is itself among the listed phases, one from the Materials Project, and the Materials Project or the COD lists a sample in its space group.", "No moments survive from a start with parallel spins.", "The band gap is direct, at Γ."]}, "run_times": {"relaxation_and_ground_state": ["r²SCAN single point (18 atoms, 4×4×4 k-mesh, spin-polarised): 7 s on 4 vCPUs (AMD EPYC).", "r²SCAN relaxation, 2 runs (18 atoms): 8 s (6×6×6 k-mesh, 2 steps) and 10 s (4×4×4 k-mesh, 6 steps) on 4 vCPUs (AMD EPYC).", "r²SCAN single point with band energies, 2 runs (18 atoms, 4×4×4 k-mesh): 5 s (bands at 32 k-points) and 6 s (bands at 12 k-points) on 4 vCPUs (AMD EPYC).", "Together these used 2.4 vCPU-minutes."]}}